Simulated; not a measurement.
{"formula": "Bi3InSn2Se8", "space_group": "C2/m", "property": "point defect", "of": {"defect": "N on Se's site", "site": ["Se", "4i", 0.3397, 0, 0.3209]}, "method": {"name": "r²SCAN+rVV10 supercell at one k-point, searched from several starting structures in PBEsol, corrected for its size, and set against HSE06's band edges", "program": "VASP 6.6.1, with our DFT code for the band edges and the permittivity, and pydefect 0.10.1 for the correction", "known_error": "Twenty-four acceptors' levels were 0.26 eV from measured ones on average, and mostly too deep; formation energies were 0.5 eV off for Schottky and Frenkel pairs, nearly all in halides, and a like calculation of neutral oxygen vacancies was 0.8 eV off."}, "notes": ["Charges from +1 to −1 were calculated, in a supercell of 70 atoms whose images lie 12.4 Å apart. There, at one mean-value k-point, away from Γ, VASP relaxed twelve defect structures with PBEsol, and then, with r²SCAN+rVV10, the best at each charge that the defect held. A relaxation stops, often at its first step in the second functional, once it is predicted to gain under 4 meV more in the first or 8 meV in the second, and that gain is counted. One that runs out of steps may have up to 50 meV left. The size correction (after Kumagai and Oba) uses a static permittivity of 26 to 69 by axis. Of three sites it is on the one that is lowest at a charge of −1, by 0.29 and 0.80 eV in PBEsol. Its other charges were started only there, and on another site its levels may differ. Of the four sites that Se has, only three were calculated.", "N₂ is taken as no richer than at 1000 K and 1 bar, and all else is at 0 K.", "Only the nearest neighbours are listed, so longer bonds may be left out.", "The remaining notes are on the crystal's structure and ground state.", "Without spin–orbit coupling, the gap in r²SCAN+rVV10 of a compound of Pb, Bi or Po can be far wider than the real one, as it is in PbTe and Bi₂Te₃.", "With spin–orbit coupling a gap in r²SCAN+rVV10 is usually too narrow, so it needn't be nearer the real one than the gap without."], "values": {"host_band_gap_eV": 0.65, "stable_charges": [0, -1], "transition_levels": [{"charges": "0/-1", "above_valence_band_eV": 0.0, "below_conduction_band_eV": 0.65, "kind": "shallow acceptor"}], "formation_energy_with_fermi_level_at_valence_band_top_eV": {"+1": 3.42, "0": 2.89, "-1": 2.9}, "formation_energy_with_fermi_level_in_mid_gap_eV": 2.57, "growth_for_these_energies": {"favours_the_defect": "most", "chemical_potentials_from_elements_at_0_K_eV": {"N": -1.03, "Se": -0.62}, "in_equilibrium_with": ["the phases into which the crystal would decompose, in its place", "N₂ gas at 1000 K and 1 bar", "solid Bi₂Se₃ from the Materials Project", "solid In₂Se₃ (structure by analogy)", "solid BiIn₂Se₄ (structure by analogy)"]}}, "structure": {"cell": {"a": 13.636, "b": 4.123, "c": 15.429, "beta": 114.09}, "sites": [["Bi", "2a", 0, 0, 0], ["Bi", "4i", 0.3495, 0, 0.1396], ["In", "2d", 0, 0.5, 0.5], ["Sn", "4i", 0.2819, 0, 0.6428], ["Se", "4i", 0.0028, 0, 0.1918], ["Se", "4i", 0.1184, 0, 0.4648], ["Se", "4i", 0.3354, 0, 0.9365], ["Se", "4i", 0.3397, 0, 0.3209]], "relaxed_in": "r²SCAN+rVV10", "starting_structure": "a calculated one from the Open Quantum Materials Database"}, "ground_state": {"method": "r²SCAN+rVV10", "program": "our DFT code", "energy_above_hull_meV_per_atom": 8, "magnetic_order": "none"}, "notes_on_the_results": {"notes": ["Aligned by the mean electrostatic potential, HSE06's valence-band top lies 0.14 eV below r²SCAN+rVV10's, and its conduction-band bottom 0.05 eV above r²SCAN+rVV10's, whose gap is 0.46 eV with the supercell's settings. Spin–orbit coupling is left out, and may narrow that gap by up to about 1 eV. Unless it is said below, a deep level stays put while those edges move, so its depth changes by that edge's shift.", "The level (0/−1) is shallow: no deeper state of its hole was found by a search that began in PBEsol, and a hydrogen-like model with a calculated band mass of 0.56 free-electron masses binds it by under 0.01 eV. No positive state was found to be stable in the gap (though the crossing (+1/−1) lies only 0.26 eV inside the valence band).", "At a charge of −1, it has 1 Bi at 2.26 Å, 1 In at 2.27 Å and 2 Sn at 2.31 Å, where Se had 1 In at 2.74 Å, 2 Sn at 2.84 Å and 1 Bi at 2.85 Å, and one Bi atom has moved 0.7 Å towards the defect's site.", "At a charge of +1 it or the atoms near it can rearrange, but the best such structure that was found misses being stable by 0.52 eV where it comes nearest: it has 1 Se at 2.01 Å, 1 In at 2.20 Å and 2 Sn at 2.25 to 2.28 Å, where Se had 1 In at 2.74 Å, 2 Sn at 2.84 Å and 1 Bi at 2.85 Å (of which 1 Bi is now 4.62 Å away), and lies 1.7 Å off the site, and one Sn atom has moved 1.0 Å off its site.", "These energies put the crystal 8 meV per atom above its competing phases of other formulas, which is within the functional's error, so it is taken as level with them, which narrows the chemical potentials' range or fixes them.", "The remaining notes are on the crystal's structure and ground state.", "Spin–orbit coupling takes the ground state's density of states at the Fermi level from 0.00 to 0.03 per eV per atom."]}, "run_times": {"this_property": ["Our DFT code, r²SCAN single point (14 atoms, 36 k-points): 12 s on 4 vCPUs (AMD EPYC).", "Our DFT code, r²SCAN single point (14 atoms, 135 k-points): 10 s on 16 vCPUs (Intel Xeon).", "Our DFT code, r²SCAN single point with band energies, 3 runs (14 atoms, 80 k-points): from 26 s (bands at 10 k-points) to 75 s (bands at 98 k-points) on 4 vCPUs (Intel Xeon), summing to 2.2 min.", "Our DFT code, r²SCAN single point with band energies, 3 runs (14 atoms): from 7 s (64 k-points, bands at 4 k-points) to 15 s (80 k-points, bands at 10 k-points) on 16 vCPUs, summing to 32 s.", "Our DFT code, HSE06 single point with band energies (14 atoms, 40 k-points, bands at 4 k-points): 3.2 min on 32 vCPUs (AMD EPYC).", "Our DFT code, r²SCAN DFPT Γ-point phonons, permittivity and Born charges with their ground state (14 atoms, 135 k-points, 270-point k-mesh for the density and further k-points of its own for the field's response): 5.9 min on 16 vCPUs (AMD EPYC).", "pydefect, finite-size charge corrections, 11 runs: 2 to 3 s each on 4 vCPUs (AMD EPYC), summing to 25 s.", "Its runs, timed or not, include those on the perfect crystal, and any on an element, but not those behind its hull of competing phases."]}}